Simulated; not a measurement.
{"film": "amorphous InGaZnO₄ (cooled at 3 K/ps)", "defect": "a proton", "series": "Protons in whole cells of amorphous In–Ga–Zn oxides, from film to film", "method": "Plane-wave PAW DFT in our DFT code, at the one k-point (¼, ¼, ¼) and at the film's own fixed lattice. r²SCAN found the structures, with the middle of a smooth cutoff at 330 eV in the searches and then at 540 eV. HSE06, DD-PBE0 and HISS are single points at those structures, at 510 eV. DD-PBE0 has 1/ε∞ = 0.275 of exact exchange, by the film's calculated ε∞, and HISS is a double range-separated hybrid. An even number of electrons was relaxed without spin, and then tested for a lower magnetic state in r²SCAN, but not in the hybrids. \"HSE06, relaxed\" has each structure converged again in HSE06. The search alone was at the k-point (½, ½, ½). A site is named by the metals about its O in the perfect film. The proton was relaxed from three starts on every O, and from more on the lower ones, with no anneal of the film. The hydride was relaxed in holes throughout the cell, and again about the lowest. A minimum or a hop wasn't kept if its atoms that move over 0.5 Å are 20 or more, and form a chain across the cell, and so join their own images. A glass can relax for good when it's disturbed. So at low or limiting minima the defect was undone and the film relaxed, and any gain of over 0.05 eV was added back there, and at each minimum that is nearer to that film than to the first. That test can miss a gain, so a low site may still owe some of its depth to one. It can also find a gain that a form hadn't taken, which puts that form too high. At −1, H was also searched throughout the cell as a hydroxyl beside two electrons that metals trap, mostly by drawing two metals together as the O between them made way. That search was at (¼, ¼, ¼), and passed over any form whose undoing left the glass itself lower. Each such form has its own correction for images. It had no hops, so how fast it arises is unknown. The table's energies are r²SCAN single points at 540 eV on the search's structures. An O's lowest minimum may also be one that the search for hops came upon, and the low sites were searched hardest. The cell's lowest were relaxed again at 540 eV. A linear fit of ours, of the hybrids' energies to interatomic distances, then picked any further minima of charge +1 that a hybrid might put under the lowest, and up to three of those were converged too. One was passed over if it lay in another relaxed film, or if its own or a neighbour's undoing showed a gain in r²SCAN, or by that fit one of over half its depth in a hybrid. No value is the fit's. A formation energy has the Fermi level at the same method's conduction edge, with the atoms at rest, counts O from ½O₂ and H from ½H₂, and has Kumagai and Oba's correction for a charge's images, as the mean over the cell's converged structures at that charge. The level is the Fermi level at which the lowest forms that were found at the two charges tie, wherever they lie in the cell. It's counted from that edge, so one in the gap is negative. Lengths, charges and harmonic wavenumbers are r²SCAN's. In, Ga and Zn count as bonded to O within 2.65, 2.35 and 2.5 Å, and to H within 2.45, 2.2 and 2.25. A bond to O is broken or made if it passes that by 0.15 Å on both sides.", "film's_making": "The film is modelled by 8 cubic, periodic and stoichiometric cells of 168 atoms, with no surface and no hydrogen of their own. A learned potential cooled each from a melt, at 3 K/ps from 1,900 to 700 K, at no pressure. r²SCAN relaxed the cells to zero pressure, though a cube keeps a shear stress of about 1 GPa, and aged them: it put a vacancy (neutral, and +2) or a proton at each O, or a hydride beside each metal atom, relaxed, undid that and relaxed again, and kept any form that was over 0.04 eV lower with no O–O or metal–metal bond. A wider search can still find lower ones. A sputtered or ALD film isn't made so, and its structure may differ.", "known_errors": "In six cells of different compositions, r²SCAN's search for the proton went on with more starts at every O and about 70% more hops, which lowered the lowest site in one, by 0.06 eV. An anneal by a learned potential, of 32 ps at up to 900 K, then led to a deeper site in two, by 0.12 and 0.18 eV (9 and 15% of the long-range barrier), or in all six, by up to 0.5, if changes that span the cell count. None of those cells was of lowered density. Some of a site's depth in a hybrid may be a gain of the film's that r²SCAN lacks. The remaining tests were of defects at single sites in such films. Forms in five compositions were relaxed again in cells eight times as large, in r²SCAN at the lower cutoff and with no new search. Some bare vacancies then gave their electrons to the band, and fell by 0.4 to 1.5 eV (30% of r²SCAN's gap or more), so the small cell can hold forms that a film wouldn't. They were all three neutral ones whose filled level lay within 0.3 eV of the conduction edge, three of 13 from there to 0.7, and seven of nine at +1 within 0.6, but none of 13 deeper forms. With electrons kept at the defect, 39 levels moved by 0.05 eV (root mean square; 4% of that gap), and 81 formation energies by 0.06, but 20 others, in which more than five atoms move over 0.5 Å, by 0.18 (15%). At the same structures, 16 r²SCAN levels differed in VASP by 0.04 eV, and 40 formation energies by 0.07 (root mean squares; 3 and 5% of the gap). From each method's conduction edge, 29 levels lay on average 0.57 eV higher in r²SCAN than in the RPA with G₀W₀'s edge, and 0.40 higher in HSE06 (19 and 14% of G₀W₀'s gap). DD-PBE0's and HISS's differed from the RPA's by 2 and 5% of it (root mean squares), though their gaps are 17% wider. Those tests were made before the hydroxyl was searched at −1. With about twice the starts its energy stayed within 0.05 eV at 17 of 24 sites, fell at six, by up to 0.3 eV (about 25% of r²SCAN's gap), and rose at one, by 0.4. A site then also starts from the whole cell's other minima, which lowered about one in eight, by a median of 0.3 eV and up to 1.2. Others may be missed by as much. In cells eight times as large, 20 forms with two electrons trapped beside one H were relaxed again too. Five of the nine whose filled level lay over r²SCAN's conduction edge or within 0.3 eV of it gave them to the band, but none of 11 deeper ones. With their electrons kept, their levels moved by 0.05 eV (root mean square; 3% of r²SCAN's gap). With the hydroxyl, 13 r²SCAN levels differed in VASP by 0.02 eV (2% of the gap), and 11 lay on average 0.57 eV over the RPA's, HSE06's 0.36 over, DD-PBE0's 0.04 under and HISS's 0.06 over (19, 12, 1 and 2% of G₀W₀'s gap). The correction for images puts its whole charge at the H, which by a model of two point charges lowers its level by about 0.02 eV.", "lab_check": "We found no measured thermodynamic level or formation energy of this defect in an amorphous film, so those and their trends with composition are unchecked. r²SCAN and HSE06 make H a shallow donor in crystalline ZnO, In₂O₃ and β-Ga₂O₃, as H or muonium is observed to be, while DD-PBE0 and HISS put its (+1/−1) level 0.3 eV under β-Ga₂O₃'s conduction edge. In dense amorphous InGaZnO₄ each method makes the lowest H⁺ stabler than the lowest H⁻ up to the conduction edge, in all eight cells, and in HSE06 no neutral atom was stable at any of 58 sites, as measured carriers and muons imply. A hydroxyl beside two trapped electrons, which was searched after that check, is stabler than the cell's lowest H⁺ at the edge in one of them in DD-PBE0 and HISS, and in none in r²SCAN or HSE06. With no bar set, H⁻'s filled level there (at the 50 or so sites where it stood out from the valence band) was on average 27% shallower in HSE06 than a measured state that grows with H but may be OH's, and 3 to 6% deeper in HISS and DD-PBE0. Five of hydrogen's harmonic wavenumbers in crystalline ZnO and In₂O₃ were 5.3% from measured ones in r²SCAN (root mean square, with the stretches' anharmonicity taken out), which just misses our bar of 5%. HSE06's gap of amorphous InGaZnO₄ is 21% under measured ones, and DD-PBE0's and HISS's are 8 to 9% over.", "cell": {"name": "cell 1", "atoms": "In24 Ga24 Zn24 O96", "side_Å": 12.86, "film's_density_g/cm³": 5.88, "defects_per_cm³": "5e+20"}, "table_in_r²SCAN": {"columns": "the O and its metals; and at its lowest minimum, H's distances to that O and to the next in Å, the furthest move of an atom of the film in Å, and the energy. Energies are in eV, over the table's lowest.", "rows": ["72 In3Ga 1.004 1.66 0.9 1.04", "73 In2Ga 1.063 1.50 0.8 0.89", "74 InGa2 0.976 1.78 1.0 0.76", "75 In3Ga 0.983 1.81 0.7 1.08", "76 In3Ga 0.981 1.92 0.7 0.44", "77 Ga3 0.982 2.14 0.3 1.03", "78 In2Zn2 0.972 2.20 0.9 1.02", "79 InGa2Zn 1.019 1.64 0.7 0.86", "80 InGaZn2 0.997 1.76 0.3 1.41", "81 In2Ga 0.973 2.19 0.6 0.05", "82 In2Zn 0.971 2.26 0.3 0.23", "83 In3Zn 1.012 1.61 0.7 0.89", "84 Ga2Zn2 0.988 2.06 0.4 1.31", "85 GaZn2 0.973 2.20 0.6 0.76", "86 In2Zn 1.025 1.54 0.3 0.60", "87 InGaZn2 0.993 1.95 1.7 0.89", "88 In2Zn 0.969 2.17 0.4 0.35", "89 InGa2 1.035 1.56 0.7 1.04", "90 In2GaZn 1.000 1.70 1.1 0.19", "91 In2Ga2 0.981 1.85 0.4 0.96", "92 In2GaZn 1.015 1.60 0.7 0.96", "93 InGaZn2 1.005 1.79 0.6 0.91", "94 In4 0.984 1.83 0.5 0.91", "95 In2Zn2 0.996 1.78 0.3 0.88", "96 GaZn2 0.982 1.93 0.5 0.73", "97 In2Zn 1.013 1.56 1.0 0.50", "98 In2Ga 0.991 1.95 0.6 0.85", "99 InZn2 0.990 1.74 0.6 0.32", "100 Ga3 0.970 2.25 0.4 1.20", "101 Ga2Zn 0.982 1.92 1.1 0.41", "102 InGa2 1.052 1.49 0.5 0.82", "103 In2Zn2 0.979 2.05 1.4 0.93", "104 Ga2Zn 0.983 1.84 0.3 0.83", "105 InGaZn 1.144 1.29 0.4 0.69", "106 In3Zn 0.966 2.22 0.9 1.45", "107 In3Ga 1.041 1.51 0.5 1.04", "108 InGaZn 1.027 1.63 0.5 0.99", "109 In2Ga 0.983 1.81 1.2 0.00", "110 InGa2Zn 1.000 1.63 1.0 0.37", "111 In2Zn 0.974 2.42 0.8 0.57", "113 InZn3 1.007 1.72 1.0 0.69", "114 InGaZn2 0.973 2.25 0.5 0.88", "115 In2Zn 1.014 1.69 1.6 0.59", "116 InGa2Zn 1.032 1.55 0.8 1.10", "117 InZn2 1.010 1.63 0.9 0.59", "118 InGaZn 0.972 2.49 0.3 0.82", "120 InGaZn2 1.032 1.52 0.3 1.43", "121 Ga3 0.975 2.31 0.5 1.16", "122 In2Ga 0.972 2.15 0.3 1.08", "123 In2GaZn 1.011 1.57 1.5 0.11", "124 In2Ga 0.981 1.98 0.4 0.45", "125 InGaZn2 1.021 1.51 0.5 1.29", "126 InGa2 1.039 1.49 1.3 0.43", "127 InGa2Zn 0.993 1.75 1.6 0.33", "128 InZn3 0.996 1.73 0.8 0.49", "129 In2Ga2 0.976 2.35 0.9 1.20", "130 Ga2Zn 1.033 1.48 0.9 1.43", "131 InGaZn 0.975 2.36 0.4 0.96", "132 InGaZn2 0.975 1.99 0.7 0.89", "133 GaZn3 0.996 1.81 1.0 1.44", "134 In3Zn 0.978 2.31 1.3 0.37", "135 InGaZn2 0.980 2.21 1.6 1.09", "136 Ga3 0.988 1.77 0.6 0.53", "137 In2Ga2 0.977 2.48 0.6 1.64", "138 In3Ga 1.041 1.48 0.5 1.50", "139 InGaZn 0.983 2.05 0.6 1.09", "140 GaZn2 0.978 1.94 0.7 0.64", "141 InGaZn2 1.026 1.60 0.9 1.17", "142 In2GaZn 0.973 2.12 0.8 1.02", "143 In3 0.986 1.80 0.4 0.16", "144 GaZn3 0.998 1.57 0.4 1.22", "145 In2GaZn 0.981 2.19 0.7 1.36", "146 In2GaZn 0.973 2.45 0.6 1.18", "147 InGa2 0.984 2.12 0.3 0.80", "148 Ga2Zn 0.969 2.39 0.7 0.57", "149 InZn3 0.977 2.05 1.2 0.45", "150 InZn3 0.974 2.45 0.5 0.60", "151 InGaZn2 0.979 1.91 0.7 1.28", "152 InGaZn 0.972 2.18 0.9 0.36", "153 InGaZn 0.989 1.98 0.3 0.78", "154 In3 0.986 1.83 0.3 0.40", "155 GaZn3 0.973 2.24 1.2 1.05", "156 InGaZn2 0.972 2.48 0.8 1.44", "157 InGaZn 1.034 1.55 0.6 0.70", "158 InGa2Zn 0.994 1.74 1.3 0.38", "159 InGaZn 0.968 2.47 1.2 0.30", "160 InGaZn 0.990 1.67 0.9 0.45", "161 In2GaZn 0.975 2.17 0.5 0.60", "162 InGaZn2 1.058 1.47 0.6 1.00", "163 In2Ga 0.975 2.32 0.2 0.93", "164 Ga2Zn 0.984 2.01 1.2 0.90", "165 In2Ga 1.007 1.82 0.7 1.16", "166 InGaZn2 0.990 1.71 1.0 0.70", "167 InGa2Zn 0.992 1.83 0.9 0.64"], "mean_eV": 0.82, "standard_deviation_eV": 0.37, "mean_by_metals_eV": {"In2Zn": "0.47 at 6 sites", "InZn3": "0.56 at 4 sites", "InGa2Zn": "0.61 at 6 sites", "In2Ga": "0.68 at 8 sites", "GaZn2": "0.71 at 3 sites", "InGaZn": "0.72 at 10 sites", "InGa2": "0.77 at 5 sites", "In2GaZn": "0.77 at 7 sites", "Ga2Zn": "0.83 at 5 sites", "In3Zn": "0.90 at 3 sites", "In2Zn2": "0.94 at 3 sites", "Ga3": "0.98 at 4 sites", "In3Ga": "1.02 at 5 sites", "InGaZn2": "1.11 at 13 sites", "GaZn3": "1.23 at 3 sites", "In2Ga2": "1.27 at 3 sites"}}, "O_on_which_no_minimum_was_kept": {"In2Ga2": 1, "InGa2": 1}, "cell's_gap_eV": {"r²SCAN": 1.43, "HSE06": 2.54, "DD-PBE0": 3.48, "HISS": 3.46, "HSE06, relaxed": 2.58}, "lowest_at_charge_+1": [{"site": "O 109 (In2Ga)", "its_metals_in_the_perfect_film_(and_how_many_O_each_has)": "Ga at 1.80 Å (4 O), In at 2.08 Å (6 O), In at 2.31 Å (5 O)", "hydrogen_is": "a hydroxyl", "hydrogen": [{"nearest_O_Å": 0.983, "next_O_Å": 1.81, "between_those_O_Å": 2.72, "nearest_O's_metals": "Ga at 1.95 Å (5 O), In at 2.12 Å (6 O)", "Bader_charge_e": 0.61}], "H's_wavenumbers_cm⁻¹": [3376, 1001, 796], "film's_change": {"furthest_move": "Ga by 1.19 Å", "move_over_0.5_Å": "2 Ga, 2 O and 1 Zn", "bonds_broken": "2 In–O and 3 Ga–O", "bonds_made": "3 Ga–O and 1 Zn–O"}, "atoms_within_3.5_Å_xyz": "H 0.00 0.00 0.00; O 0.72 0.47 -0.47; O -1.30 -1.26 0.11; Ga 1.35 -0.95 -1.65; O -1.04 0.82 2.20; Ga -2.31 -0.05 1.19; O -0.22 -0.64 -2.66; In 1.94 1.92 0.50; O -2.52 1.18 -0.33; Zn 0.58 -0.25 2.80; O 1.97 -2.06 -0.31; In -1.92 0.70 -2.24; O 1.65 1.25 2.46; Zn -1.88 -2.28 -1.47; O 0.30 -2.16 2.54; Zn -1.72 2.88 0.31; O 0.10 3.37 0.72", "formation_energy_eV": {"r²SCAN": -1.2, "HSE06": -1.07, "DD-PBE0": -0.68, "HISS": -0.74, "HSE06, relaxed": -1.02}}, {"site": "O 81 (In2Ga)", "its_metals_in_the_perfect_film_(and_how_many_O_each_has)": "Ga at 1.83 Å (5 O), In at 2.11 Å (5 O), In at 2.20 Å (6 O)", "hydrogen_is": "a hydroxyl", "hydrogen": [{"nearest_O_Å": 0.972, "next_O_Å": 2.2, "between_those_O_Å": 3.1, "nearest_O's_metals": "Ga at 1.94 Å (5 O), In at 2.29 Å (6 O), In at 2.61 Å (6 O)", "Bader_charge_e": 0.59}], "H's_wavenumbers_cm⁻¹": [3637, 983, 592], "film's_change": {"furthest_move": "O by 0.58 Å", "move_over_0.5_Å": "1 O"}, "atoms_within_3.5_Å_xyz": "H 0.00 0.00 0.00; O 0.75 -0.61 0.11; O -1.51 1.41 0.75; Ga 1.92 -0.64 -1.44; In -0.12 -2.09 1.63; O -2.06 -1.56 1.15; O 1.53 1.95 1.46; Ga -0.22 2.54 1.43; O 0.57 -1.32 -2.70; O -2.37 -0.05 -1.94; O 1.89 1.23 -2.10; In 2.37 0.17 1.99; Zn -0.72 0.18 -3.06; O 0.76 -0.56 3.07; O 3.31 0.18 -0.11; O -0.87 2.16 -2.41; In -2.55 1.92 -1.11", "formation_energy_eV": {"r²SCAN": -1.14, "HSE06": -0.95, "DD-PBE0": -0.57, "HISS": -0.64}}, {"site": "O 90 (In2GaZn)", "its_metals_in_the_perfect_film_(and_how_many_O_each_has)": "Zn at 1.97 Å (5 O), Ga at 1.97 Å (5 O), In at 2.26 Å (6 O), In at 2.27 Å (6 O)", "hydrogen_is": "a hydroxyl", "hydrogen": [{"nearest_O_Å": 1.0, "next_O_Å": 1.7, "between_those_O_Å": 2.66, "nearest_O's_metals": "Zn at 2.05 Å (4 O), In at 2.14 Å (6 O), In at 2.19 Å (5 O)", "Bader_charge_e": 0.63}], "H's_wavenumbers_cm⁻¹": [3065, 1192, 1041], "film's_change": {"furthest_move": "O by 1.10 Å", "move_over_0.5_Å": "6 O, 3 Ga and 1 Zn", "bonds_broken": "2 In–O, 4 Ga–O and 3 Zn–O", "bonds_made": "2 In–O, 4 Ga–O and 3 Zn–O"}, "atoms_within_3.5_Å_xyz": "H 0.00 0.00 0.00; O -0.97 -0.07 -0.24; O 1.67 0.30 -0.13; O 0.71 -2.24 -0.38; O -0.26 1.77 1.69; In -1.55 2.03 0.03; Zn -1.12 -0.19 -2.28; In -1.38 -2.17 -0.06; Ga 1.90 -1.05 -1.41; O 0.85 0.04 -2.56; Zn 1.54 1.84 -1.47; O 0.00 2.81 -1.03; Ga 2.67 0.76 1.28; O -0.58 -0.82 3.08; Ga -1.15 0.92 3.06", "formation_energy_eV": {"r²SCAN": -1.01}, "notes": ["Here or in a minimum beside it the film itself has relaxed for good, for which 0.48 eV, from the search, was added to every method's energy."]}], "lowest_H⁻_at_charge_−1,_from_167_starts": [{"hydrogen_is": "H on metal", "hydrogen": [{"nearest_O_Å": 2.415, "its_metals": "Ga at 1.58 Å (4 O), Zn at 2.00 Å (4 O)", "Bader_charge_e": -0.42}], "H's_wavenumbers_cm⁻¹": [1870, 830, 583], "film's_change": {"furthest_move": "O by 0.75 Å", "move_over_0.5_Å": "1 O", "bonds_broken": "1 Ga–O", "bonds_made": "1 In–O"}, "atoms_within_3.5_Å_xyz": "H 0.00 0.00 0.00; Ga 0.42 0.37 -1.47; Zn -0.57 0.72 1.78; O 0.03 -1.30 2.04; Zn -2.26 -0.64 -0.59; O -0.95 -1.01 -2.06; O -2.29 0.26 1.15; O 1.87 1.56 -0.89; O 2.43 -1.01 0.63; O 0.24 2.45 1.46; O -0.44 1.88 -2.26; Ga -0.93 -2.67 1.23; Zn 2.90 0.88 0.60; Ga 1.18 3.05 -0.12; O 1.33 0.05 -3.11; Ga 1.88 -1.67 2.30; O -2.32 -2.51 0.06", "formation_energy_eV": {"r²SCAN": 0.99, "HSE06": 0.9, "DD-PBE0": 0.51, "HISS": 0.62, "HSE06, relaxed": 0.85}}, {"hydrogen_is": "H on metal", "hydrogen": [{"nearest_O_Å": 2.402, "its_metals": "In at 1.74 Å (4 O)", "Bader_charge_e": -0.38}], "H's_wavenumbers_cm⁻¹": [1708, 678, 595], "film's_change": {"furthest_move": "O by 0.51 Å", "move_over_0.5_Å": "1 O"}, "atoms_within_3.5_Å_xyz": "H 0.00 0.00 0.00; In -0.03 -0.79 -1.55; Zn -0.62 -0.46 2.17; O 1.28 -0.94 1.80; O 1.27 2.08 0.52; Ga 2.14 0.52 1.21; O -2.12 -0.36 -1.60; O -2.22 0.43 1.55; Zn -2.52 1.05 -0.26; O 0.95 1.10 -2.42; O 0.49 -2.77 -0.88; O 2.95 0.21 -0.42; O -1.39 2.69 -0.49; Ga 2.06 1.98 -1.19; In 1.51 -2.93 0.91; Ga -0.10 3.37 0.83", "formation_energy_eV": {"r²SCAN": 1.04, "HSE06": 0.82, "DD-PBE0": 0.4, "HISS": 0.38, "HSE06, relaxed": 0.77}}], "level_(+1/−1)_with_H⁻_alone_at_−1,_from_the_conduction_edge_eV": {"r²SCAN": 1.09, "HSE06": 0.95, "DD-PBE0": 0.54, "HISS": 0.59, "HSE06, relaxed": 0.89}, "methods_agree_on_its_sign": true, "lowest_hydroxyls_beside_two_trapped_electrons_at_charge_−1,_from_397_starts": [{"hydrogen_is": "a hydroxyl", "hydrogen": [{"nearest_O_Å": 0.982, "next_O_Å": 1.76, "between_those_O_Å": 2.68, "nearest_O's_metals": "Ga at 1.86 Å (4 O), Zn at 1.96 Å (4 O)", "Bader_charge_e": 0.61}], "trapped_electrons": {"of_the_highest_filled_level": "In with 4 O has 23% (and gains 0.71 e), Zn with 3 O has 19% (and gains 0.40 e)", "closest_of_those_metals": "In–Zn at 2.57 Å, against 3.37 in the perfect film"}, "H's_wavenumbers_cm⁻¹": [3376, 1131, 822], "film's_change": {"furthest_move": "O by 1.65 Å", "move_over_0.5_Å": "7 O, 2 Zn, 2 Ga and 1 In", "bonds_broken": "1 In–O, 4 Ga–O and 3 Zn–O", "bonds_made": "2 In–O, 4 Ga–O and 2 Zn–O"}, "atoms_within_3.5_Å_xyz": "H 0.00 0.00 0.00; O 0.60 0.17 0.76; O -0.40 -0.11 -1.71; Ga 2.26 -0.51 0.26; Zn 0.79 2.10 1.05; Ga -1.29 1.52 -1.48; O -0.96 2.33 0.14; O -1.54 -2.16 0.31; Ga 1.13 -0.03 -2.72; O -1.96 0.08 2.28; O 2.54 -0.56 -1.56; O 2.13 -2.34 0.50; In 0.25 -3.18 1.04; In -1.66 -2.25 -1.90; Ga -2.88 -1.31 1.36", "formation_energy_eV": {"r²SCAN": 0.42, "HSE06": 0.24, "DD-PBE0": -0.14, "HISS": 0.03, "HSE06, relaxed": 0.21}, "notes": ["The film doesn't go back once this form is undone, but in r²SCAN stays 0.37 eV over where it began, which could hide a gain of its own."]}, {"hydrogen_is": "a hydroxyl", "hydrogen": [{"nearest_O_Å": 1.004, "next_O_Å": 1.58, "between_those_O_Å": 2.57, "nearest_O's_metals": "Ga at 1.92 Å (5 O), Ga at 1.98 Å (5 O), In at 2.47 Å (3 O)", "Bader_charge_e": 0.63}], "trapped_electrons": {"of_the_highest_filled_level": "In with 3 O has 16% (and gains 0.68 e), Ga with 3 O has 13% (and gains 0.52 e)", "closest_of_those_metals": "In–Ga at 2.62 Å, against 3.28 in the perfect film"}, "H's_wavenumbers_cm⁻¹": [2917, 1244, 1002], "film's_change": {"furthest_move": "O by 3.48 Å", "move_over_0.5_Å": "13 O, 1 Zn, 2 In and 4 Ga", "bonds_broken": "6 In–O, 3 Ga–O and 1 Zn–O", "bonds_made": "6 In–O, 3 Ga–O and 1 Zn–O"}, "atoms_within_3.5_Å_xyz": "H 0.00 0.00 0.00; O -0.27 0.13 -0.96; O 0.62 -0.04 1.45; Ga 1.15 -0.47 -2.11; Ga -1.33 1.80 -1.05; Ga 2.24 -0.85 0.92; O -0.51 2.50 0.43; Zn 0.99 1.90 1.49; In -1.83 -1.79 -0.97; O 2.48 -1.02 -0.89; O 0.10 -2.29 -1.72; Ga -0.07 -0.62 3.11; O -2.86 0.79 -1.34; O -1.88 -0.16 2.69; O -0.25 2.18 -2.56; Ga -2.73 -1.46 1.46", "formation_energy_eV": {"r²SCAN": 0.66, "HSE06": 0.37, "DD-PBE0": -0.07, "HISS": -0.1, "HSE06, relaxed": 0.34}, "notes": ["The film doesn't go back once this form is undone, but in r²SCAN stays 0.95 eV over where it began, which could hide a gain of its own."]}], "that_level_with_the_lower_of_H⁻_and_a_hydroxyl_beside_two_trapped_electrons_eV": {"r²SCAN": 0.81, "HSE06": 0.66, "DD-PBE0": 0.27, "HISS": 0.36, "HSE06, relaxed": 0.61}, "methods_agree_on_that_one's_sign": true, "notes": ["The defect was undone at 76 minima of charge +1, and gains of up to 0.48 eV were added back at 14 of all 341."], "run_times": ["rough r²SCAN relaxations of a search, in our DFT code, 55 runs (168 to 169 atoms): 59 to 541 s each on 8 vCPUs (AMD EPYC, Intel Xeon).", "r²SCAN single points at the search's sites, with the search for lower states, in our DFT code, 4 runs (169 atoms): 96 to 114 s each on one H200.", "r²SCAN single points at the search's sites, with the search for lower states, in our DFT code (169 atoms): 13 s on one H100.", "rough r²SCAN relaxations of a search, in our DFT code, 21 runs (169 atoms): 31 to 74 s each on one H200.", "r²SCAN relaxation and single point, in our DFT code, 8 runs (169 atoms): 12 to 24 s each on one H200.", "single points in HSE06, DD-PBE0, HISS, with the search for lower states, in our DFT code, 21 runs (168 to 169 atoms): 38 to 79 s each on one H200.", "HSE06 relaxation and single point, in our DFT code, 9 runs (168 to 169 atoms): 21 to 31 s each on one H200.", "r²SCAN relaxation and single point, in our DFT code, 5 runs (168 to 169 atoms): 191 to 448 s each on 8 vCPUs (AMD EPYC, Intel Xeon).", "single points in r²SCAN, HSE06, DD-PBE0, HISS, with the search for lower states, in our DFT code (168 atoms): 127 s on one H200.", "single points in HSE06, with the search for lower states, in our DFT code (168 atoms): 34 s on one H200.", "the whole cell's rough r²SCAN force constants, by finite differences, in our DFT code, 18 runs (169 atoms): 124 to 248 s each on one H200.", "r²SCAN saddle search and single point, in our DFT code, 12 runs (169 atoms): 13 to 20 s each on one H200.", "HSE06 saddle search and single point, in our DFT code, 12 runs (169 atoms): 26 to 39 s each on one H200.", "the molecule H₂ in each method, in our DFT code (2 atoms): 149 s on 8 vCPUs (AMD EPYC).", "r²SCAN saddle search and single point, in our DFT code, 6 runs (169 atoms): 200 to 245 s each on 8 vCPUs (AMD EPYC).", "single points in HSE06, DD-PBE0, HISS, with the search for lower states, in our DFT code, 8 runs (169 atoms): 42 to 57 s each on one H100.", "HSE06 saddle search and single point, in our DFT code, 6 runs (169 atoms): 30 to 65 s each on one H100.", "the whole cell's rough r²SCAN force constants, by finite differences, in our DFT code, 6 runs (169 atoms): 146 to 197 s each on one H100.", "r²SCAN force constants by finite differences, in our DFT code, 8 runs (169 atoms): 13 to 22 s each on one H200.", "rough r²SCAN relaxations of a search, in our DFT code, 105 runs (168 to 169 atoms): 199 to 2,929 s each on 4 vCPUs (AMD EPYC, Intel Xeon).", "HSE06 relaxation and single point, in our DFT code, 2 runs (169 atoms): 24 to 30 s each on one H100.", "r²SCAN force constants by finite differences, in our DFT code, 2 runs (169 atoms): 624 to 734 s each on 8 vCPUs (Intel Xeon)."]}